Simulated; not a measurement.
{"formula": "LaRh2P2", "space_group": "P4/nmm", "property": "surface energy and work function", "of": {"face": "(0 0 1)", "terminations": ["La, with Rh at 1.27 Å beneath it as cut", "P, with 2 Rh at 1.31 Å beneath it as cut"]}, "method": {"name": "r²SCAN on a slab", "program": "dft", "known_error": "In our r²SCAN tests, work functions were 0.2 eV too low on average and up to 0.7 (37 faces of 16 crystals), and five elements' mean surface energies within 21% of measurement; compounds' are untested."}, "notes": ["The surface stress is rough: in our test on one face of a metal, it went from 0.8 to 1.9 N/m with the mesh and the thickness.", "The cut breaks 22.7 La–P (3.19 Å), 22.7 La–Rh (3.25 Å) and 5.7 Rh–P (2.44 Å) bonds per nm², for the two new faces together.", "The slab's two sides differ, so its energy and stress are their means, and any pair of numbers is in the order of the terminations.", "The slab is bare and stoichiometric. A learned potential (PET-OMat) chose its cut and starting positions, from which r²SCAN relaxed it, with its middle held. A reconstruction may have been missed, and no other thickness was tried."], "values": {"mean_surface_energy_J_per_m2": 1.57, "work_function_eV": [2.64, 4.83], "mean_tensile_surface_stress_averaged_over_directions_N_per_m": -0.7, "outer_atoms_move_out_from_slab_middle_A": [{"La": -0.11}, {"P": -0.36}]}, "structure": {"origin_choice": 2, "cell": {"a": 4.201, "c": 9.608}, "sites": [["La", "2c", 0.25, 0.25, 0.2581], ["Rh", "2a", 0.75, 0.25, 0], ["Rh", "2c", 0.25, 0.25, 0.6093], ["P", "2b", 0.75, 0.25, 0.5], ["P", "2c", 0.25, 0.25, 0.8632]], "relaxed_in": "r²SCAN", "starting_structure": "a calculated one from the Materials Project", "slab": {"atoms": 20, "thickness_A": 19.2, "surface_cell": {"a": 4.2, "b": 4.2, "gamma": 90.0}}}, "ground_state": {"method": "r²SCAN", "program": "dft", "energy_above_hull_meV_per_atom": 2, "magnetic_order": "none"}, "notes_on_the_results": {"notes": ["Another cut of this face gives 1.35 J/m², as the mean of its two sides."]}, "run_times": {"this_property": ["The learned potential PET-OMat, first guess at the structure, which DFT may not use (10 atoms): 9 s on 4 vCPUs (Intel Xeon).", "The learned potential PET-OMat, screening and relaxations of candidate slabs, 3 runs (at most 112 atoms): from 32 s (1 face) to 2.5 min (13 faces) on 16 vCPUs (Intel Xeon), summing to 3.7 min.", "r²SCAN relaxation in a fixed cell, 5 runs (cell with vacuum): from 23 s (20 atoms, 81 k-points, 5 steps) to 52 s (30 atoms, 36 k-points, 6 steps) on 16 vCPUs (AMD EPYC), summing to 3.5 min.", "r²SCAN single point, 9 runs: from 11 s (10 atoms, 1,183 k-points) to 54 s (40 atoms, 100 k-points, cell with vacuum) on 16 vCPUs (AMD EPYC), summing to 4.2 min.", "Together these used 3.0 vCPU-hours.", "These runs were for 5 cuts of its faces together."]}}